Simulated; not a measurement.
{"formula": "BaSr2SbN", "space_group": "P4/mmm", "property": "orbital make-up of the electronic states", "method": {"name": "r²SCAN+rVV10, with Löwdin's projections of the states", "program": "our DFT code", "known_error": "In our tests on 61 crystals, our DFT code and VASP agreed within 0.05 eV on a centre and 1 point on a share nine times in ten, but another choice of orbitals often changes a share by 10 to 60% of itself, and typically moves a centre by 0.1 eV, or by 0.3 for an early metal's d and 0.7 for a metal's p."}, "notes": ["Our DFT code projects the states on free atoms' orbitals, made orthogonal by Löwdin's method, and our own script averages over energy, so counts and shares are approximate.", "A shell's centre is the mean energy of the middle 80% of its filled states, over all its element's atoms, and its marks are the means around their 10% and 90% points. Its count includes its share of the bonds, so a formally empty shell has one too.", "What a shell has below the lowest energy that is counted, as in the 2s bands of N, O and F, is left out, so its count can be short.", "Energies are from the Fermi level, and states are counted down to −12 eV, or −17 for Ba 5p and Sb 5s. A shell may have gaps between its marks, so its centre is a mean and needn't be a level. Weight in a distant band can pull a mark far out, and the centre too.", "Densities of states are of both spins, and are converged to about 5%, except beside narrow peaks and in dips. Those at the Fermi level are averaged over about 0.1 eV, so beside a steep edge they take in its tail.", "The rest of the states lies in shells that aren't named, such as most elements' outer s, or in no orbital, as between the atoms. Most metals' empty p shells aren't projected on, so their neighbours' counts and shares take in part of that weight.", "The empty d shells of Ba and Sr are projected on for the shares, and not for the counts.", "The d shells of Ba and Sr are wide enough to take in part of the neighbours' states, so their weight at the Fermi level can be too high.", "These states are calculated without spin–orbit coupling, which would split Ba 5p and Sb 5p."], "caution": "The crystal's structure or ground state is in some doubt; see the notes after the results.", "structure": {"cell": {"a": 5.211, "c": 5.419}, "sites": [["Ba", "1a", 0, 0, 0], ["Sr", "2e", 0, 0.5, 0.5], ["Sb", "1c", 0.5, 0.5, 0], ["N", "1b", 0, 0, 0.5]], "relaxed_in": "r²SCAN+rVV10", "starting_structure": "a calculated one from the Alexandria database"}, "values": {"filled_shells": {"Ba 5p": {"electrons_per_atom": 5.9, "centre_eV": -13.43, "lower_mark_eV": -13.8, "upper_mark_eV": -12.0}, "Sb 5s": {"electrons_per_atom": 1.8, "centre_eV": -8.83, "lower_mark_eV": -9.0, "upper_mark_eV": -8.7}, "Sb 5p": {"electrons_per_atom": 4.8, "centre_eV": -2.03, "lower_mark_eV": -2.8, "upper_mark_eV": -1.5}, "N 2p": {"electrons_per_atom": 4.9, "centre_eV": -1.48, "lower_mark_eV": -2.4, "upper_mark_eV": -0.6}}, "states_at_the_fermi_level_per_eV_per_atom": 0.023, "mean_states_per_eV_per_atom_in_ranges_from_the_fermi_level": {"−1.5 to 0 eV": 0.46, "−0.3 to 0 eV": 0.088, "0 to 0.3 eV": 0.021, "0 to 1.5 eV": 0.18}, "shares_at_the_fermi_level_percent": {"N 2p": 65, "Ba 5d": 13, "Sr 4d": 11, "Sb 5p": 1, "the rest": 9}, "states_at_the_fermi_level_per_eV_per_atom_of_its_element": {"Ba 5d": 0.015, "Sr 4d": 0.007, "Sb 5s": 0.0, "Sb 5p": 0.001, "N 2p": 0.074}}, "ground_state": {"method": "r²SCAN+rVV10", "program": "our DFT code", "energy_above_hull_meV_per_atom": 46, "magnetic_order": "none"}, "notes_on_the_results": {"notes": ["Within 1.5 eV of the Fermi level the density of states, per eV and atom and averaged over about 0.1 eV, is highest (1.14) at the lower end of that range. Within 1.5 eV of the Fermi level it is lowest (0.012) at +0.05 eV.", "The remaining notes are on the crystal's structure and ground state.", "The ground state's bands, in r²SCAN+rVV10, touch or overlap only slightly, and that functional can close a real gap."]}, "run_times": {"this_property": ["Our DFT code, r²SCAN+rVV10 single point with density of states, 2 runs (5 atoms, 7×7×7 k-mesh, 2,028-point k-mesh for the density of states): 29 to 30 s each on 4 vCPUs (AMD EPYC).", "Of these, the runs added for the analysis of the shells (methods run: r²SCAN+rVV10) used 1.9 vCPU-minutes.", "Of these, the runs added for the analysis of the Fermi level (methods run: r²SCAN+rVV10) used 2.0 vCPU-minutes.", "A calculation may also rest on runs that weren't added for it."]}}